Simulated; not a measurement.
{"formula": "Y3Fe4Si4", "space_group": "I-43m", "property": "magnetic ground state among collinear orders", "method": {"name": "r²SCAN", "program": "dft", "known_error": "On metals of V to Ni other than oxides and halides in our tests, it told rightly whether a magnet has a net moment or is an antiferromagnet in 82 of 96, made strong magnets' net moments 14% too large on average, and gave moments to 13 of 22 that have no magnetic order. Its competing phases and elements may have used any of our builds. Put on one zero, their energies agreed within 0.13 meV per atom in nine of ten, but about one magnetic run in fifty ended in another state."}, "notes": ["The moments are spins alone, and a site's is that within a sphere whose radius is about 0.4 of its atom's shortest bond.", "r²SCAN puts the magnetic metals Cr, Fe and Co too low in energy beside many of their compounds, so one that has been made can seem unstable, most of all where that element is among its competing phases.", "Plain r²SCAN's moments in the antiferromagnetic metals that we tested were about right where the measured ones are large, but 1 to 2 μB too high where those are about 2 μB or less. Plain r²SCAN also gives moments, small or large, to many metals that have no magnetic order."], "caution": "Some of these results are doubtful; see the notes after them.", "structure": {"cell": {"a": 7.214}, "sites": [["Y", "6b", 0, 0.5, 0.5], ["Fe", "8c", 0.1294, 0.1294, 0.1294], ["Si", "8c", 0.3095, 0.3095, 0.3095]], "relaxed_in": "r²SCAN", "starting_structure": "a calculated one from the Alexandria database"}, "values": {"magnetic_order": "antiferromagnetic", "kind_of_order_is_decided_in_this_method": true, "net_moment_μB_per_formula_unit": 0.0, "site_moments_μB": {"Y": [0.05, -0.05], "Fe": [2.06, -2.06]}, "list_of_orders": [{"order": "the ground state's order (spins opposed in none of the Fe–Fe pairs at 2.64 Å and all at 4.37 Å)", "energy_meV_per_magnetic_atom": -196}, {"order": "spins opposed in 2/3 of the Fe–Fe pairs at 2.64 Å and 2/3 at 4.37 Å", "energy_meV_per_magnetic_atom": -168}, {"order": "spins opposed in 2/3 of the Fe–Fe pairs at 2.64 Å and 1/3 at 4.37 Å", "energy_meV_per_magnetic_atom": -156}, {"order": "spins opposed in 2/3 of the Fe–Fe pairs at 2.64 Å and half at 4.37 Å", "energy_meV_per_magnetic_atom": -149}, {"order": "parallel spins", "energy_meV_per_magnetic_atom": 0}]}, "ground_state": {"method": "r²SCAN", "program": "dft", "energy_above_hull_meV_per_atom": 118}, "notes_on_the_results": {"notes": ["By their coarse meshes of k-points, the list's energies can be several meV off.", "Spins are parallel out to 2.64 Å, and opposed in all of the Fe–Fe pairs at 4.37 Å and in none at 5.66 Å. The spins form (100) layers 1.9 Å apart, two up and two down.", "This is the lowest state found from 20 collinear starts. The list's distances and energies, per Fe, are from rougher runs with fewer k-points, on one structure close to the final one. With the two compared states relaxed and with the full k-points, this state lies 111 meV per Fe below parallel spins. The list leaves out further states, from −112 up."]}}